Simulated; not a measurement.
{"formula": "Dy2O3", "space_group": "P-3m1", "property": "Bader charges", "method": {"name": "r²SCAN, with Bader's analysis of the density", "program": "our DFT code", "known_error": "In our tests on ten compounds of lanthanides with 4f in the core, our DFT code's charge on the lanthanide was 0.03 to 0.08 e higher than VASP's, and no other element's differed by more."}, "notes": ["Sites are numbered by element in the order of the structure's list, and are given only where an element's atoms differ by 0.05 e or more.", "A Bader charge is not an oxidation state: in a salt it's usually smaller, and in an alloy it also counts how the atoms share the space.", "Our own script averages the atoms' charges, and gives any maximum of the density on a bond between two like atoms of a non-metal or metalloid to those atoms.", "The remaining notes are on the crystal's structure and ground state.", "Dy is calculated as trivalent, with its 4f electrons held in the core, so their moment and levels are left out. Its PAW file is pslibrary's, regenerated with an added f projector that was set by agreement with VASP.", "The gap in r²SCAN is usually too narrow, but the 4f levels that are left out, above all Pr's and Tb's, can really lie inside a wide gap, and make the real one narrower still."], "caution": "The crystal's structure or ground state is in some doubt; see the notes after the results.", "values": {"mean_charges_e": {"Dy": 2.15, "O": -1.43}, "charges_of_unlike_sites_e": {"O1": -1.49, "O2": -1.4}, "mean_basin_volumes_Å3": {"Dy": 13.5, "O": 13.4}}, "structure": {"cell": {"a": 3.656, "c": 5.808}, "sites": [["Dy", "2d", "1/3", "2/3", 0.2491], ["O", "1a", 0, 0, 0], ["O", "2d", "1/3", "2/3", 0.6459]], "relaxed_in": "r²SCAN", "starting_structure": "a calculated one from the Open Quantum Materials Database"}, "ground_state": {"method": "r²SCAN", "program": "our DFT code", "energy_above_hull_meV_per_atom": 44, "magnetic_order_without_4f_moments": "none"}, "notes_on_the_results": {"notes": ["The remaining notes are on the crystal's structure and ground state.", "The crystal lies 44 meV per atom above another structure of this formula, one from the Materials Project in space group Ia-3."]}, "run_times": {"this_property": ["Our DFT code, r²SCAN single point with Bader charges (5 atoms, 700 k-points): 7 s on 4 vCPUs (AMD EPYC)."]}}